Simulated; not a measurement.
{"material": "amorphous Hf₀.₇Al₀.₃O₁.₈₅ on GaN", "family": "amorphous insulators on GaN and silicon carbide", "design": {"channel": "GaN", "host": "Hf", "guest": "Al", "share": 0.3, "nitrogen": 0}, "what": "band alignment of amorphous Hf₀.₇Al₀.₃O₁.₈₅ on GaN(0001)", "method": "The line-up is the mean of 10 stacks in r²SCAN, and the insulator's edges are the median of 6 vibrating cells in dielectric-dependent PBE0. All were quenched with the learned potential PET-MAD. The channel's edges are HSE06's, with spin–orbit coupling. The code is our DFT code, but for the channel's lattice and spin–orbit shift and the permittivity, which are VASP's. The interfaces are abrupt, with no interlayer. A stack has a gap if r²SCAN gives it over 0.3 eV at its one k-point. The others are averaged in, and the barriers are unsound if they are the majority. The optical permittivity is from r²SCAN in VASP.", "check_against_measurements": {"summary": "Barriers for holes were compared with 18 photoemission values from three groups, mostly of simple oxides on GaN. A change of insulator within one group's values was 0.63 eV off, against 1.03 eV for predicting no change, but among the metal oxides alone it was hardly better than predicting no change. Barriers for electrons failed the same check (1.6 eV off, no better than no change), and oxynitrides, the interface's own dipole and the other properties are unchecked.", "properties": {"barrier for holes": {"bar": "missed, with an error in a change of 0.63 eV, where 0.5 was allowed and predicting no change gives 1.03", "least_change_taken_as_resolved": "0.65 eV"}}, "failed": {"barrier for electrons": "an error in a change of 1.63 eV, against a bar of 0.50 and 1.60 for predicting no change"}}, "caveats": ["The hybrid's gaps of these glasses can miss those of real films by about 2 eV either way. Silica's is 9.9 eV against a measured 8.9 (Afanas'ev and Stesmans, 2000), and MgO's barriers on GaN are 2.3 eV for holes and 0.1 for electrons, against a measured 1.2 and 2.8 (Supardan and colleagues, 2019)."], "caution": "Some of these results are doubtful; see the notes after them.", "against_photoemission": "This very pair wasn't compared. In the check's HfO₂ on GaN, the barrier for holes is 0.31 eV above the median of 2 series of measurements (whose values span 1.3 eV). This design may miss by another amount.", "percent_of_stacks_with_a_gap": 100.0, "channel_gap_ev": 3.154, "values": {"electron_barrier_ev": 2.259, "hole_barrier_ev": 0.964, "insulator_gap_ev": 6.378, "density_g_cm3": 7.587, "optical_permittivity": 3.76}, "standard_errors_of_sampling": {"electron_barrier_ev": 0.133, "hole_barrier_ev": 0.107, "insulator_gap_ev": 0.143, "density_g_cm3": 0.048, "optical_permittivity": 0.027}, "definitions": "The barrier for holes is the channel's valence edge less the insulator's, and that for electrons is the insulator's conduction edge less the channel's. By our own rule, the glass's valence edge passes over one filled level for every 20 anions, which in oxides usually puts it 0.2 to 0.7 eV under the highest, and with nitrogen can put it further. Its conduction edge passes over up to as many empty levels that are spread over fewer than ten atoms.", "notes_on_the_results": {"known_limit": "Against 12 measured cases on GaN and SiC, ten of this method's conduction edges were within about 0.8 eV, as often high as low. MgO's was about 3 eV too low, and that of an oxide of Al and Ti 1.5 eV too high. So a change in the barrier for electrons between insulators was no better than predicting none. "}, "run_times": ["r²SCAN and HSE06 on the channel's crystal in our DFT code (4 atoms): 11 s on 16 vCPUs (Intel Xeon).", "melt, quench and vibrations of the glass with PET-MAD, 6 runs (114 atoms): 2,317 to 2,909 s each on 4 vCPUs (AMD EPYC).", "r²SCAN relaxation of the glass in our DFT code, 6 runs (114 atoms): 196 to 564 s each on 16 vCPUs (AMD EPYC, Intel Xeon).", "levels of the glass in our DFT code, once with HSE06 and twice with dielectric-dependent PBE0, 6 runs (114 atoms): 466 to 752 s each on 16 vCPUs (AMD EPYC).", "melt and quench of the insulator on the channel with PET-MAD, 10 runs (291 atoms): 1,087 to 5,585 s each on 16 vCPUs (AMD EPYC, Intel Xeon).", "r²SCAN relaxation of the stack in our DFT code, 10 runs (381 atoms): 429 to 1,017 s each on 16 vCPUs (AMD EPYC, Intel Xeon)."]}